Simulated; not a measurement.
{"formula": "PtSeS", "space_group": "C2/m", "property": "spin–orbit splittings at the band edges", "method": {"name": "r²SCAN with spin–orbit coupling", "program": "dft", "known_error": "In our tests on 11 semiconductors with no atom heavier than tellurium, r²SCAN's split-off energies were typically 5% under the measured ones (in Carrier and Wei, arXiv:cond-mat/0403409), while its gaps are usually too narrow, and its spin splittings have had only one test against measurement (Sakano et al., arXiv:1205.3005)."}, "notes": ["The bands, and so the gap, were made self-consistent with spin–orbit coupling, with no atom moved.", "The crystal has an inversion, which with time reversal keeps every level twofold, so no band's spins are split.", "Coordinates of k are in the reciprocal axes of the conventional cell."], "caution": "The crystal's structure or ground state is in some doubt; see the notes after the results.", "structure": {"cell": {"a": 11.55, "b": 3.601, "c": 6.246, "beta": 99.29}, "sites": [["Pt", "2a", 0, 0, 0], ["Pt", "2d", 0, 0.5, 0.5], ["Se", "4i", 0.1222, 0, 0.3709], ["S", "4i", 0.3965, 0, 0.1375]], "relaxed_in": "r²SCAN+rVV10", "starting_structure": "a calculated one from the Alexandria database"}, "values": {"r²SCAN_gap_without_the_coupling_eV": 0.84, "r²SCAN_gap_with_the_coupling_eV": 0.83, "valence_top_at": "near k = (0.11, 0.03, −0.17)", "conduction_bottom_at": "near k = (0.23, 0.24, 0.27)", "valence_spin_splitting_meV": 0, "valence_spin_splitting_coefficient_α_eV_Å": 0, "conduction_spin_splitting_meV": 0, "conduction_spin_splitting_coefficient_α_eV_Å": 0}, "ground_state": {"method": "r²SCAN+rVV10", "program": "dft", "energy_above_hull_meV_per_atom": 15, "magnetic_order": "none"}, "notes_on_the_results": {"notes": ["Without the coupling, neither edge is a threefold level that lies clear of the other bands, so no split-off energy is given.", "The remaining notes are on the crystal's structure and ground state.", "At its size, the gap in r²SCAN+rVV10 is typically 20 to 40% too narrow, by our tests, and can be under half the real one."]}, "run_times": {"this_property": ["r²SCAN single point, 2 runs (6 atoms): 7 s (80 k-points) and 13 s (300 k-points) on 4 vCPUs (AMD EPYC).", "r²SCAN single point with band energies (6 atoms, 200 k-points, bands at 284 k-points): 9 s on 16 vCPUs (AMD EPYC).", "r²SCAN single point with band energies, 2 runs (6 atoms, 200 k-points): 12 s (bands at 60 k-points) and 13 s (bands at 80 k-points) on 4 vCPUs (AMD EPYC).", "r²SCAN+SOC single point with band energies (6 atoms, 128 k-points, with a search for the band edges over many further k-points): 14 s on 16 vCPUs (Intel Xeon).", "Together these used 9.1 vCPU-minutes."]}}